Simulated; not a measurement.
{"formula": "NbV2Pt9", "space_group": "P4/mmm", "property": "relaxed structure and formation energy", "method": {"name": "r²SCAN", "program": "our DFT code", "known_error": "On magnetic metals in our tests, it missed measured formation enthalpies by 0.08 eV per atom and volumes by 2% on average. Its competing phases and elements may have used any of our builds. Put on one zero, their energies agreed within 0.13 meV per atom in nine of ten, but about one magnetic run in fifty ended in another state."}, "notes": ["A learned potential took the relaxation's first steps, and DFT finished it. No distortion of lower symmetry was looked for, except any that an order of spins or orbitals brings, so the crystal may be unstable against one.", "The values with spin–orbit coupling rest on a further run, with no atom moved and the spins started along c. All the others leave it out. In our tests on six compounds, our DFT code and VASP differed by 0.01 eV per atom on average in the coupling's effect on the formation energy.", "The hull is built from a list of measured and predicted phases of these elements, in the same method. Most of those were relaxed by a learned potential and then loosely by DFT, which in a few left the potential's cell as it was.", "In our tests the cohesive energies of 22 transition metals missed by 0.4 eV per atom on average, and a compound carries its elements' errors in proportion.", "The states at the Fermi level are averaged over about 0.1 eV.", "A label such as Pt1 counts that element's sites, in the structure's order.", "The formation energy is relative to bcc Nb, bcc V and fcc Pt.", "Our list of phases has no other structure of this formula, so none was compared.", "r²SCAN can give a metal moments that are too large, or that the real one lacks, and can choose the wrong order."], "structure": {"cell": {"a": 3.934, "c": 11.766}, "sites": [["Nb", "1a", 0, 0, 0], ["V", "2g", 0, 0, 0.339], ["Pt", "1c", 0.5, 0.5, 0], ["Pt", "2e", 0, 0.5, 0.5], ["Pt", "2h", 0.5, 0.5, 0.3338], ["Pt", "4i", 0, 0.5, 0.1667]], "relaxed_in": "r²SCAN", "before_relaxation": {"source": "a calculated one from the Alexandria database", "space_group": "P4/mmm", "cell": {"a": 3.957, "c": 11.837}, "sites": [["Nb", "1a", 0, 0, 0], ["V", "2g", 0, 0, 0.3396], ["Pt", "1c", 0.5, 0.5, 0], ["Pt", "2e", 0, 0.5, 0.5], ["Pt", "2h", 0.5, 0.5, 0.3343], ["Pt", "4i", 0, 0.5, 0.1678]]}}, "values": {"formation_energy_eV_per_atom": -0.571, "energy_above_hull_meV_per_atom": 20, "cohesive_energy_eV_per_atom": 6.15, "band_gap_eV": 0.0, "states_at_fermi_level_per_eV_per_atom": 0.54, "unenhanced_sommerfeld_coefficient_mJ_per_K2_per_mol_of_atoms": 1.28, "density_g_per_cm3": 17.79, "volume_Å3_per_atom": 15.17, "magnetic_order": "ferromagnetic", "kind_of_order_is_decided_in_this_method": true, "net_moment_μB_per_formula_unit": 3.6, "formation_energy_with_spin_orbit_eV_per_atom": -0.552, "band_gap_with_spin_orbit_eV": 0.0, "states_at_fermi_level_with_spin_orbit_per_eV_per_atom": 0.54, "dimensions_of_bonding": 3, "is_polar": false, "nearest_neighbours_Å": {"V–Pt": 2.73, "Pt–Pt": 2.77, "Nb–Pt": 2.78}, "neighbours": {"Nb": "12 Pt at 2.78 Å [cuboctahedron]", "V": "12 Pt (4 at 2.73, 4 at 2.78 and 4 at 2.82 Å) [cuboctahedron]", "Pt1": "8 Pt at 2.78 Å and 4 Nb at 2.78 Å [cuboctahedron]", "Pt2": "4 V at 2.73 Å and 8 Pt (4 at 2.77 and 4 at 2.78 Å) [cuboctahedron]", "Pt3": "8 Pt (4 at 2.77 and 4 at 2.78 Å) and 4 V at 2.78 Å [cuboctahedron]", "Pt4": "2 Nb at 2.78 Å, 8 Pt at 2.78 Å and 2 V at 2.82 Å [cuboctahedron]"}, "shortest_distances_of_other_pairs_Å": {"V–V": 3.79, "Nb–Nb": 3.93, "Nb–V": 3.99}, "lowest_mixture_of_other_formulas": [{"formula": "VPt3", "space_group": "Pm-3m", "share_of_atoms": 0.667, "formation_energy_eV_per_atom": -0.524, "structure_is_from": "the Materials Project"}, {"formula": "NbPt3", "space_group": "Pmmn", "share_of_atoms": 0.333, "formation_energy_eV_per_atom": -0.724, "structure_is_from": "the Materials Project"}], "energy_above_that_mixture_meV_per_atom": 20}, "run_times": {"relaxation_and_ground_state": ["The learned potential PET-OMat, first guess at the structure, which DFT may not use (12 atoms): 8 s on 4 vCPUs (Intel Xeon).", "Our DFT code, r²SCAN single point, 7 runs (12 atoms): from 10 s (243 k-points, light settings) to 27 s (243 k-points, spin-polarised, light settings) on 4 vCPUs (AMD EPYC), summing to 2.0 min.", "Our DFT code, r²SCAN single point, 14 runs (spin-polarised): from 11 s (24 atoms, 100 k-points, light settings) to 1.7 min (48 atoms, 64 k-points, light settings) on 16 vCPUs, summing to 6.3 min.", "Our DFT code, r²SCAN relaxation, 2 runs (spin-polarised): 15 s (12 atoms, 196 k-points, 5 steps) and 2.0 min (24 atoms, 324 k-points, 4 steps) on 16 vCPUs (Intel Xeon).", "Our DFT code, r²SCAN single point with band energies (12 atoms, 648 k-points, bands at 126 k-points, spin-polarised): 26 s on 16 vCPUs (AMD EPYC).", "Our DFT code, r²SCAN single point with density of states (12 atoms, 128 k-points, 1,024-point k-mesh for the density of states, spin-polarised): 27 s on 16 vCPUs (Intel Xeon).", "Our DFT code, r²SCAN+SOC single point with density of states (12 atoms, 128 k-points, 1,024-point k-mesh for the density of states): 45 s on 16 vCPUs (Intel Xeon).", "Together these used 2.9 vCPU-hours."]}}